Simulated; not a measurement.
{"title": "Selective deposition: binding and first reactions of BuNH₂ [butylamine] on methylated amorphous SiO₂ (a model of SiOCH), with 2.8 Si–CH₃ and 1.4 OH per nm²", "notation": "A star marks what is bound to the surface.", "series": [{"series": "Selective deposition: BuNH₂ [butylamine] on each surface", "what_changes": "the surface"}, {"series": "Selective deposition: each inhibitor on methylated amorphous SiO₂ (a model of SiOCH), with 2.8 Si–CH₃ and 1.4 OH per nm²", "what_changes": "the inhibitor"}], "method": {"slab": "The slab was cut from a glass that the learned potential PET-MAD-S 1.6 quenched from the melt, and that r²SCAN+rVV10 relaxed to zero stress. Its lower part is held, and the cut bonds there are capped with H or OH. That potential chose which silanols to condense, and CH₃ then took the place of four of the six OH that were left. One OH lies in the open, and the other is sheltered, on a Si that also bears a CH₃. r²SCAN+rVV10 relaxed that, and found none of a learned potential's annealed forms lower. For this record DFT relaxed all but the 34 held atoms of the slab's 109 (Si₂₉C₄H₂₀O₅₆), in a periodic cell of 12.05 by 12.04 Å at 91° (1.45 nm²) that is 32.5 Å high.", "dft": "Plane-wave PAW DFT, with a cutoff of 540 eV (around which the plane waves fade out), the Γ point alone, Gaussian smearing of 0.01 eV and a dipole correction. Each gas is one molecule in a box, at the same cutoff. Structures were converged on r²SCAN+rVV10's own forces, to 0.03 eV/Å unless a doubt says otherwise, by our optimiser, in which a learned potential only chooses the next point. Each energy is then a single point with a search for lower electronic states, magnetic ones included. The values in HSE06-D3(BJ), optB88-vdW, rev-vdW-DF2 and ωB97M-V are such single points on r²SCAN+rVV10's structures, and not those methods' own minima or saddles.", "search_for_poses": "Poses of the whole molecule were proposed by the learned potential PET-MAD-S 1.6.0 and another learned potential, from 240 starts and by brief heating. DFT relaxed 7 of the lowest. The bound state is the lowest that stayed whole, of those and of the reactions' own starts, and a lower one may exist.", "search_for_reactions": "The sorts of reaction were chosen by rule, from the molecule's groups and the face's sites. Each was searched with the potential PET-MAD (PET-MAD-S 1.6, learned from r²SCAN without spin), with D3(BJ) added, from many docked starts at a few sites of each kind and from the lowest poses, by climbing from half-made bonds and by driving them. A second search with a learned potential proposed further paths. DFT followed the likeliest paths of the likeliest sorts, going by their tops and by how firmly their products are held. A product is its own path's, and a lower one may lie at another site. A saddle has a negative curvature in DFT, and was followed down on both sides. No barrier was searched for between the gas, the bound state and a path's own start, unless its outcome or doubts say so. A lower path, or another reaction altogether, may exist.", "warnings": "The optimiser's points go through the program's interface for dynamics, which can warn of a trajectory's energy whenever the search jumps to an unrelated structure. A real change of electronic state at a given structure shows against its single point, and is then listed as a doubt.", "states": "All of these are r²SCAN+rVV10's, unless a key names another method. An atom's number is its place in the cell, and a bonded neighbour is any atom within about 1.3 times the sum of the covalent radii, which at a saddle can be a mere contact. Energies count from the surface before the step, with any arriving gas far away. An imaginary wavenumber is from DFT's curvature along a direction that the optimiser's model gave, so its size is a lower limit. A slab's gap and edges are those of the whole thin slab at its k-points, surface states and underside included, so they aren't the material's own. Where a molecule has no bound empty level, its LUMO is a state of its box. The dipole is the whole cell's, and is positive where its positive end is on top. Lists of vibrations hold the other atoms still, and so can give a smaller imaginary one. Positions are those of the molecule and the atoms that hold it, with the vacuum along +z."}, "known_errors": ["This method's transition states missed our check against measurements: r²SCAN+rVV10 put 18 of 19, mostly of small molecules on silicon and metals, lower against the gas than experiments do, and was off by 0.38 eV on average (76% of their mean size, or 3.7 decades in a rate at 250 °C), and rev-vdW-DF2 by 0.30 eV (59%). A second check judged r²SCAN+rVV10's mean errors by pass marks that we fixed beforehand. Its measurements are mostly of small molecules, and its desorptions mostly of weakly bound ones, near 200 K. The 55 free-energy barriers to desorption from metals were 22% off, mostly too high, which passes, but is no better than guessing one value for all (rev-vdW-DF2 was 30% off, mostly too low, and misses). Without Au and Ag r²SCAN+rVV10's error is 32%, which would miss. The 31 on bare oxides and graphite were 18% off, which passes (rev-vdW-DF2 was 29% off, and misses). The 20 prefactors of desorption were 1.5 decades off, mostly too high, which only just passes, but is no better than guessing one value for all. The 16 free-energy barriers to a first reaction on metals were 26% off, mostly too low, which misses (rev-vdW-DF2 was 26% off, mostly too low, and misses). The 14 free-energy barriers to a layer's decomposition on metals were 51% off, mostly too high, which misses, and is no better than guessing one value for all (rev-vdW-DF2 was 50% off, and misses). The worst was four times too high, in a perfect layer that left its fragments no free site, and 3 more layers gave no value. The 10 chances that a precursor reacts at a collision were 4.2 decades off, too high in 8, which misses, and is no better than guessing one value for all (rev-vdW-DF2 was 4.0 decades off, too high in 8, and misses). About half of those references are our estimates from the dose that saturates a face, whereas the calculation is for its best site. The 12 chances that H₂ or CH₄ reacts at a collision with a metal were 1.6 decades off, too high in 12, which passes (rev-vdW-DF2 was 1.0 decades off, too high in 10, and passes). The 43 full layers' densities were 27% off, which misses. On metals the outcome was right for 42 of 43 molecules that react on heating, and 18 of 27 that leave whole, which misses. Another 5 of its slowest cases hadn't ended. No rate was checked for a precursor of Mo, Ru or Hf, on a native oxide, or for any precursor on a layer.", "In r²SCAN+rVV10, 39 bound states moved by 0.02 eV on average (1% of the binding), and by 0.2 eV at most. The tops of 34 fastest reactions moved by 0.11 eV (11% of the barrier): four were lower by 0.1 to 0.5 eV, and three were higher, the worst by 0.8 and 1.2 eV. Once a slower reaction's top fell by 0.5 eV, which made it the fastest. Both searches share their potentials and their rules for sites, so they can miss the same path.", "Outside the rates, energies are electronic ones, extrapolated to no smearing, with no zero-point, thermal or entropy terms and no spin–orbit coupling. They hold for this slab and coverage, and the slab's size wasn't varied for this case.", "The face is one ideal slab, without steps, defects or impurities other than any that its description names, and it carries one such molecule in each cell.", "These are calculated steps on ideal slabs, and no forecast of whether or where a film grows, even where the methods agree. A rule that we built on such steps called 22 of 50 published cases of selective deposition rightly (44%), where always saying “no selectivity” gets 25.", "The SiOCH slab may not be in its lowest form. "], "doubts": ["This is one patch of 1.5 nm² of one glass, whose sites differ from each other and from other patches'. It has strained small rings, and hollows about 5 Å deep. Its methyls are all on top, where a real low-k film also has them inside, and often pores."], "binding": {"value": {"quantity": "adsorption energy, which is negative where it binds. With its sign turned it's the barrier to desorption, if none lies in the way of adsorption", "eV": {"r²SCAN+rVV10": -1.05, "HSE06-D3(BJ)": -1.12, "optB88-vdW": -1.24, "rev-vdW-DF2": -1.03, "ωB97M-V": -1.04}, "agreement": "The slab's 5 methods with dispersion agree on the sign, and span 0.21 eV, or 20% of r²SCAN+rVV10's value."}, "relaxed_poses_above_the_lowest_in_r²SCAN+rVV10_eV": "0.00, 0.03, 0.05, 0.06, 0.08, 0.11, 0.40. These are the relaxations' own energies, before any search for a lower magnetic state.", "held_by": "1 hydrogen bond between its N and the face's H and 1 hydrogen bond between its H and the face's O", "shortest_distances_Å": {"its N to the face's H": 1.64, "its H to the face's O": 2.2}, "states": {"the surface alone": {"bonded_neighbours_Å": {"O73": "Si75 1.61, Si67 1.63", "H107": "O106 0.96"}, "bader_charges_e": {"O73": -1.67, "H107": 0.61}, "gap_eV": {"r²SCAN+rVV10": 6.29, "HSE06-D3(BJ)": 7.33}, "band_edges_from_the_vacuum_eV": {"r²SCAN+rVV10": {"highest_filled": -7.73, "lowest_empty": -1.43}, "HSE06-D3(BJ)": {"highest_filled": -8.57, "lowest_empty": -1.24}}, "dipole_e_Å": -0.13}, "the free molecule": {"bonded_neighbours_Å": {"N114": "H124 1.01, H125 1.01, C113 1.46", "H124": "N114 1.01"}, "bader_charges_e": {"N114": -1.04, "H124": 0.34}, "homo_lumo_gap_eV": {"r²SCAN+rVV10": 5.47, "HSE06-D3(BJ)": 5.94}}, "the bound molecule": {"bonded_neighbours_Å": {"O73": "Si75 1.62, Si67 1.64", "H107": "O106 1.02", "N114": "H125 1.01, H124 1.02, C113 1.47", "H124": "N114 1.02"}, "bader_charges_e": {"O73": -1.67, "H107": 0.64, "N114": -1.07, "H124": 0.39, "sum over the atoms from the gas": 0.09}, "gap_eV": {"r²SCAN+rVV10": 5.38, "HSE06-D3(BJ)": 6.35}, "dipole_e_Å": 0.1}}, "vibrations": {"method": "r²SCAN+rVV10, harmonic, with imaginary wavenumbers written as negative", "moving_atoms": "C4H12N", "zero_point_energy_less_the_reactants_eV": 0.06, "wavenumbers_per_cm": [3543, 3467, 3101, 3086, 3060, 3034, 3020, 3015, 3003, 2989, 2976, 2609, 1651, 1508, 1500, 1489, 1483, 1474, 1417, 1396, 1382, 1337, 1334, 1311, 1271, 1235, 1213, 1173, 1100, 1079, 1063, 1047, 980, 956, 921, 895, 801, 742, 447, 400, 373, 268, 241, 187, 146, 114, 98, 81, 68, 44, 30]}, "positions_Å": "Si67 15.60 -1.77 13.94; O73 14.50 -2.55 14.88; Si75 13.37 -3.57 14.34; O106 11.10 0.88 15.91; H107 11.91 0.33 16.17; C110 15.75 3.73 15.40; C111 15.29 2.87 16.57; C112 14.53 1.63 16.12; C113 14.05 0.79 17.29; N114 13.25 -0.35 16.82; H115 16.45 3.18 14.76; H116 14.90 4.01 14.77; H117 16.23 4.64 15.73; H118 16.15 2.57 17.17; H119 14.65 3.47 17.23; H120 15.18 1.03 15.48; H121 13.67 1.93 15.52; H122 14.91 0.47 17.89; H123 13.41 1.40 17.94; H124 13.81 -0.96 16.24; H125 12.94 -0.91 17.61"}, "reactions": [{"sort": "condensation of its N–H with the face's O–H group", "equation": "OH* + BuNH₂ → C₄H₁₀N* + H₂O", "reacting_bonds": {"where_the_path's_search_began": "in place of an OH bonded to one Si", "bonds_to_form": ["H124–O106", "Si71–N114"], "bonds_to_break": ["N114–H124", "Si71–O106"]}, "outcome": "One saddle was found on the path. At the path's start the molecule had already made a five-fold adduct with the face. Driven back in DFT, that crossed a saddle at about +0.14 eV in r²SCAN+rVV10, which isn't clearly above the rest of the path.", "values": [{"quantity": "barrier, from the bound molecule to the highest saddle", "eV": {"r²SCAN+rVV10": 1.54, "HSE06-D3(BJ)": 1.61, "optB88-vdW": 1.56, "rev-vdW-DF2": 1.52, "ωB97M-V": 1.57}, "agreement": "The slab's 5 methods with dispersion span 0.09 eV, or 6% of r²SCAN+rVV10's value."}, {"quantity": "energy of the highest saddle, from the reactants apart", "eV": {"r²SCAN+rVV10": 0.49, "HSE06-D3(BJ)": 0.49, "optB88-vdW": 0.32, "rev-vdW-DF2": 0.49, "ωB97M-V": 0.54}, "agreement": "The slab's 5 methods with dispersion agree on the sign, and span 0.22 eV, or 45% of r²SCAN+rVV10's value."}, {"quantity": "reaction energy with all the products on the surface, from the reactants apart", "eV": {"r²SCAN+rVV10": -0.22, "HSE06-D3(BJ)": -0.33, "optB88-vdW": -0.44, "rev-vdW-DF2": -0.24, "ωB97M-V": -0.3}, "agreement": "The slab's 5 methods with dispersion agree on the sign, and span 0.22 eV, or 100% of r²SCAN+rVV10's value."}, {"quantity": "reaction energy with the by-product in the gas, from the reactants apart"}, {"quantity": "desorption energy of the by-product, which includes the surface's relaxation afterwards, with no barrier searched for", "eV": {"HSE06-D3(BJ)": 0.41, "optB88-vdW": 0.44, "rev-vdW-DF2": 0.4, "ωB97M-V": 0.39}}], "states": [{"state": "the path's start", "is": "a minimum", "energy_eV": -0.31, "lengths_Å": {"H124–O106": 2.14, "Si71–N114": 1.94, "N114–H124": 1.02, "Si71–O106": 1.7}, "bonded_neighbours_Å": {"Si71": "O78 1.64, O106 1.70, O66 1.71, O65 1.72, N114 1.94", "O106": "H107 0.96, Si71 1.70", "N114": "H124 1.02, H125 1.02, C113 1.49, Si71 1.94", "H124": "N114 1.02"}, "bader_charges_e": {"Si71": 3.34, "O106": -1.41, "N114": -1.24, "sum over the atoms from the gas": 0.06}, "gap_eV": {"r²SCAN+rVV10": 5.74, "HSE06-D3(BJ)": 6.82}, "dipole_e_Å": 0.22}, {"state": "the saddle", "is": "a saddle", "energy_eV": 0.49, "lengths_Å": {"H124–O106": 1.19, "Si71–N114": 1.83, "N114–H124": 1.32, "Si71–O106": 1.98}, "angles_deg": {"N114–H124–O106": 132, "Si71–O106–H124": 75, "H124–N114–Si71": 78, "O106–Si71–N114": 74}, "imaginary_wavenumber_per_cm": 1043, "bonded_neighbours_Å": {"Si71": "O78 1.63, O66 1.67, O65 1.68, O106 1.98, N114 1.83", "O106": "H107 0.96, H124 1.19, Si71 1.98", "N114": "H125 1.02, H124 1.32, C113 1.47, Si71 1.83", "H124": "O106 1.19, N114 1.32"}, "bader_charges_e": {"Si71": 3.32, "O106": -1.29, "N114": -1.45, "H124": 0.57}, "gap_eV": {"r²SCAN+rVV10": 5.46, "HSE06-D3(BJ)": 6.43}, "dipole_e_Å": 0.08}, {"state": "the path's end", "is": "a minimum", "energy_eV": -0.22, "lengths_Å": {"H124–O106": 0.97, "Si71–N114": 1.7, "N114–H124": 2.05, "Si71–O106": 3.71}, "bonded_neighbours_Å": {"Si71": "O78 1.61, O65 1.63, O66 1.65, N114 1.70", "O106": "H107 0.96, H124 0.97", "N114": "H125 1.01, C113 1.47, Si71 1.70", "H124": "O106 0.97"}, "bader_charges_e": {"Si71": 3.33, "O106": -1.2, "N114": -1.55, "H124": 0.59}, "gap_eV": {"r²SCAN+rVV10": 4.96, "HSE06-D3(BJ)": 5.91}, "dipole_e_Å": -0.34}, {"state": "the surface after the step", "is": "a minimum", "lengths_Å": {"Si71–N114": 1.69}, "bonded_neighbours_Å": {"Si71": "O78 1.62, O65 1.63, O66 1.65, N114 1.69", "N114": "H125 1.01, C113 1.47, Si71 1.69"}, "bader_charges_e": {"Si71": 3.33, "N114": -1.56}, "gap_eV": {"r²SCAN+rVV10": 4.68, "HSE06-D3(BJ)": 5.62}, "band_edges_from_the_vacuum_eV": {"r²SCAN+rVV10": {"highest_filled": -5.93, "lowest_empty": -1.25}, "HSE06-D3(BJ)": {"highest_filled": -6.66, "lowest_empty": -1.04}}, "dipole_e_Å": -0.02}, {"state": "the leaving gas", "is": "a molecule of H₂O", "lengths_Å": {"H124–O106": 0.96}, "bonded_neighbours_Å": {"O106": "H107 0.96, H124 0.96", "H124": "O106 0.96"}, "bader_charges_e": {"O106": -1.13, "H124": 0.57}, "homo_lumo_gap_eV": {"r²SCAN+rVV10": 7.22, "HSE06-D3(BJ)": 7.97}}], "vibrations_at_its_top": {"method": "r²SCAN+rVV10, harmonic, with imaginary wavenumbers written as negative", "moving_atoms": "C4H12NOSi", "zero_point_energy_less_the_reactants_eV": -0.04, "wavenumbers_per_cm": [3810, 3467, 3119, 3092, 3066, 3060, 3038, 3019, 3015, 3013, 2989, 1842, 1555, 1506, 1496, 1493, 1479, 1476, 1402, 1398, 1378, 1363, 1338, 1310, 1283, 1214, 1132, 1112, 1089, 1072, 977, 960, 897, 828, 817, 784, 767, 746, 687, 642, 587, 548, 443, 409, 332, 306, 248, 228, 210, 184, 135, 129, 99, 64, 61, 44, -1041]}, "positions_Å": {"the saddle": "O65 10.69 1.66 13.45; O66 10.68 -0.84 13.93; Si71 10.26 0.60 14.68; O78 8.75 1.17 14.89; O106 10.01 -0.49 16.32; H107 10.26 -1.41 16.19; C110 15.48 3.14 15.38; C111 15.24 1.91 16.24; C112 13.78 1.75 16.67; C113 12.89 1.31 15.52; N114 11.47 1.24 15.90; H115 14.81 3.18 14.52; H116 15.35 4.06 15.95; H117 16.50 3.14 14.97; H118 15.55 1.01 15.70; H119 15.87 1.95 17.13; H120 13.41 2.70 17.07; H121 13.70 1.02 17.48; H122 13.00 1.98 14.66; H123 13.19 0.31 15.19; H124 10.94 0.22 16.55; H125 11.16 2.14 16.26", "the surface after the step": "O65 10.72 1.81 13.41; O66 10.59 -0.79 13.89; Si71 10.31 0.70 14.53; O78 8.77 1.02 14.89; C110 15.36 2.60 15.77; C111 14.98 1.47 16.73; C112 13.48 1.34 16.96; C113 12.74 0.88 15.72; N114 11.28 0.87 15.91; H115 14.95 2.44 14.77; H116 14.98 3.56 16.13; H117 16.44 2.67 15.67; H118 15.38 0.52 16.36; H119 15.47 1.64 17.69; H120 13.07 2.31 17.27; H121 13.28 0.63 17.77; H122 13.02 1.52 14.88; H123 13.06 -0.14 15.47; H125 10.97 1.54 16.60"}}, {"sort": "scission of its N–H bond", "equation": "BuNH₂ → C₄H₁₀N* + H*, by N–H scission, opening one of the face's Si–O bonds", "reacting_bonds": {"where_the_path's_search_began": "with the molecule's H brought to an O atom bonded to two Si, and its N to a Si atom bonded to one C and three O, across the bond between those", "bonds_to_form": ["H124–O63", "N114–Si74"], "bonds_to_break": ["N114–H124", "O63–Si74"]}, "outcome": "One saddle was found on the path. Another proposed path has a saddle 0.22 eV lower in r²SCAN+rVV10, but was passed over, as its product was poorer or its other stages higher or not found.", "values": [{"quantity": "barrier, from the bound molecule to the highest saddle", "eV": {"r²SCAN+rVV10": 1.57, "HSE06-D3(BJ)": 1.63, "optB88-vdW": 1.52, "rev-vdW-DF2": 1.49, "ωB97M-V": 1.6}, "agreement": "The slab's 5 methods with dispersion span 0.14 eV, or 9% of r²SCAN+rVV10's value."}, {"quantity": "energy of the highest saddle, from the reactants apart", "eV": {"r²SCAN+rVV10": 0.52, "HSE06-D3(BJ)": 0.51, "optB88-vdW": 0.28, "rev-vdW-DF2": 0.46, "ωB97M-V": 0.56}, "agreement": "The slab's 5 methods with dispersion agree on the sign, and span 0.28 eV, or 54% of r²SCAN+rVV10's value."}, {"quantity": "reaction energy with all the products on the surface, from the reactants apart", "eV": {"r²SCAN+rVV10": -0.51, "HSE06-D3(BJ)": -0.59, "optB88-vdW": -0.68, "rev-vdW-DF2": -0.5, "ωB97M-V": -0.51}, "agreement": "The slab's 5 methods with dispersion agree on the sign, and span 0.18 eV, or 35% of r²SCAN+rVV10's value."}], "states": [{"state": "the saddle", "is": "a saddle", "energy_eV": 0.52, "lengths_Å": {"H124–O63": 1.7, "N114–Si74": 1.9, "N114–H124": 1.04, "O63–Si74": 2.45}, "angles_deg": {"N114–H124–O63": 125, "Si74–O63–H124": 66, "H124–N114–Si74": 101, "O63–Si74–N114": 67}, "imaginary_wavenumber_per_cm": 152, "bonded_neighbours_Å": {"O63": "Si48 1.58", "Si74": "O77 1.61, O78 1.63, C94 1.86, N114 1.90", "N114": "H125 1.01, H124 1.04, C113 1.50, Si74 1.90", "H124": "N114 1.04"}, "bader_charges_e": {"O63": -1.57, "Si74": 3.19, "N114": -1.34, "H124": 0.5, "sum over the atoms from the gas": 0.05}, "gap_eV": {"r²SCAN+rVV10": 5.73, "HSE06-D3(BJ)": 6.64}, "dipole_e_Å": 0.49}, {"state": "the path's end", "is": "a minimum", "energy_eV": -0.51, "lengths_Å": {"H124–O63": 0.99, "N114–Si74": 1.73, "N114–H124": 1.93, "O63–Si74": 3.83}, "bonded_neighbours_Å": {"O63": "H124 0.99, Si48 1.60", "Si74": "O77 1.62, O78 1.62, N114 1.73, C94 1.85", "N114": "H125 1.01, C113 1.49, Si74 1.73", "H124": "O63 0.99"}, "bader_charges_e": {"O63": -1.49, "Si74": 3.23, "N114": -1.55, "H124": 0.63, "sum over the atoms from the gas": -0.12}, "gap_eV": {"r²SCAN+rVV10": 4.94, "HSE06-D3(BJ)": 5.85}, "dipole_e_Å": 0.04}]}], "rates": {"about": "Rates are by transition-state theory, from each named method's energies on r²SCAN+rVV10's structures, with a value for each temperature. The spread is the range of the methods' logarithms. rev-vdW-DF2 and optB88-vdW are close kin, so their agreement shows little. Gases are ideal, with their translation, rigid rotation, symmetry number and spin. Calculated vibrations are r²SCAN+rVV10's harmonic ones, of the whole molecule and of the surface's light atoms that it engages. A small imaginary one counts as real, and any under 50 cm⁻¹ is raised to that. Estimated vibrations come from a rule of ours, which turns a gas's rigid motions into soft vibrations and is fitted to calculated ones, so their prefactors are only typical ones. On 919 calculated states, most of them outside that fit, it misses the free energy's thermal part by 12% on average (about 13-fold in a rate at 280 °C), and by far more with bulky ligands, so it's shifted to match a like calculated state where there is one. Every site is taken to cover 0.2 nm², to match the calculated one, to ignore its neighbours and to trap each molecule that strikes it while it's empty. Desorption follows from that by detailed balance. “At once” marks a constant over kT/h, about 10¹³ s⁻¹, where this theory fails and no spread is given. A reaction's rate is how fast an unreacted site is converted for good, if that were its only reaction. A product can fall back until its by-product leaves, or until a further step uses it up, which is assumed to take a second. Only the time that a site spends unreacted is counted, so a rate can exceed that step's. The rate includes the wait for a molecule, so it can't exceed the collisions, and methods that all reach that limit may still differ on the barrier. Tunnelling, other conformers and a weakly bound molecule's free gliding are left out, so the spread isn't the whole error. These are single steps on an ideal face, and not rates of growth.", "celsius": [150, 250, 350, 450], "gas_pressure_Pa": 10, "log10_collisions_with_a_site_per_second": [4.5, 4.4, 4.4, 4.4], "the_whole_molecule": {"vibrations": "calculated", "entropy_of_adsorption_J_per_mol_K_at_250_C_and_1_bar": -186, "desorption": {"log10_prefactor_per_second_at_250_C": 17.9, "log10_rate_constant_per_second": {"r²SCAN+rVV10": [6.6, 8.8, 10.3, 11.3], "rev-vdW-DF2": [6.8, 8.9, 10.4, 11.4], "optB88-vdW": [4.3, 6.9, 8.7, 9.9], "HSE06-D3(BJ)": [5.7, 8.1, 9.6, 10.8], "ωB97M-V": [6.7, 8.9, 10.3, 11.4], "spread": [2.5, 2.0, 1.7, 1.5]}}, "log10_share_of_sites_taken_if_it_did_not_react": {"r²SCAN+rVV10": [-2.2, -4.4, -5.9, -6.9], "rev-vdW-DF2": [-2.3, -4.5, -6.0, -7.0], "optB88-vdW": [-0.2, -2.5, -4.3, -5.6], "HSE06-D3(BJ)": [-1.3, -3.6, -5.2, -6.4], "ωB97M-V": [-2.3, -4.5, -5.9, -7.0], "spread": [2.1, 2.0, 1.7, 1.4]}}, "reactions": [{"equation": "OH* + BuNH₂ → C₄H₁₀N* + H₂O", "vibrations": "calculated", "over_its_transition_state_from_the_bound_molecule": {"log10_rate_constant_per_second": {"r²SCAN+rVV10": [-4.9, -1.6, 0.7, 2.3], "rev-vdW-DF2": [-4.7, -1.4, 0.8, 2.4], "optB88-vdW": [-5.1, -1.8, 0.5, 2.2], "HSE06-D3(BJ)": [-5.8, -2.3, 0.1, 1.8], "ωB97M-V": [-5.3, -1.9, 0.4, 2.1], "spread": [1.1, 0.9, 0.7, 0.6]}}, "log10_reverse_rate_constant_per_second": {"r²SCAN+rVV10": [3.3, 4.7, 5.7, 6.4], "rev-vdW-DF2": [3.2, 4.7, 5.6, 6.3], "optB88-vdW": [2.8, 4.3, 5.4, 6.1], "HSE06-D3(BJ)": [2.1, 3.7, 4.9, 5.7], "ωB97M-V": [1.9, 3.6, 4.8, 5.6], "spread": [1.4, 1.1, 0.9, 0.8]}, "desorption_of_its_by_product": {"log10_prefactor_per_second_at_250_C": 15.0, "log10_rate_constant_per_second": {"rev-vdW-DF2": [11.6, 12.3, 12.7, 13.0], "optB88-vdW": [11.0, 11.8, 12.3, 12.6], "HSE06-D3(BJ)": [11.5, 12.1, 12.6, 12.9], "ωB97M-V": [11.7, 12.3, 12.7, 13.0]}}, "log10_chance_that_a_colliding_molecule_reacts_before_it_leaves": {"r²SCAN+rVV10": [-11.6, -10.4, -9.6, -9.0], "rev-vdW-DF2": [-11.5, -10.4, -9.6, -9.0], "optB88-vdW": [-9.4, -8.7, -8.2, -7.8], "HSE06-D3(BJ)": [-11.5, -10.4, -9.6, -9.0], "ωB97M-V": [-10.8, -9.9, -9.3]}, "log10_rate_per_site_per_second_if_it_were_the_only_reaction": {"r²SCAN+rVV10": [-7.1, -6.0, -5.2, -4.6], "rev-vdW-DF2": [-7.0, -5.9, -5.2, -4.6], "optB88-vdW": [-5.4, -4.3, -3.8, -3.4], "HSE06-D3(BJ)": [-7.0, -5.9, -5.2, -4.6], "ωB97M-V": [-7.6, -6.4, -5.5, -4.9], "spread": [2.2, 2.1, 1.7, 1.5]}}, {"equation": "BuNH₂ → C₄H₁₀N* + H*, by N–H scission, opening one of the face's Si–O bonds", "note": "By r²SCAN+rVV10 at 150 °C its product mostly falls back, so its rate rests on the assumed further step, and would be higher if that is quicker.", "vibrations": "calculated and estimated", "over_its_transition_state_from_the_bound_molecule": {"log10_rate_constant_per_second": {"r²SCAN+rVV10": [-6.4, -2.8, -0.4, 1.4], "rev-vdW-DF2": [-5.6, -2.1, 1.9], "optB88-vdW": [-5.9, -2.4, 0.0, 1.8], "HSE06-D3(BJ)": [-7.2, -3.5, -0.9, 1.0], "ωB97M-V": [-6.9, -3.2, -0.7, 1.2]}}, "log10_rate_per_site_per_second_if_it_were_the_only_reaction": {"r²SCAN+rVV10": [-9.2, -10.0, -10.7, -11.2], "rev-vdW-DF2": [-9.2, -10.2, -10.8], "optB88-vdW": [-7.4, -8.4, -9.3, -10.0], "HSE06-D3(BJ)": [-8.6, -9.3, -10.1, -10.7], "ωB97M-V": [-9.4, -10.0, -10.7, -11.2]}}]}, "run_times": ["placing of the adsorbate's starts, by geometry alone: 4 s on 4 vCPUs (AMD EPYC).", "relaxations with a learned potential, and not DFT, 2 runs (125 atoms): 2 to 44 s each on one shared H100.", "anneals by molecular dynamics, and relaxations with a learned potential, and not DFT, 3 runs (122 to 125 atoms): 39 to 56 s each on one shared H100.", "search for poses with the learned potential PET-MAD-S 1.6.0 and D3 (125 atoms): 2,368 s on 16 vCPUs (AMD EPYC).", "r²SCAN+rVV10 relaxation, with the learned potential PET-MAD choosing the steps, 14 runs (109 to 125 atoms): 42 to 103 s each on 16 vCPUs (AMD EPYC).", "r²SCAN+rVV10 single point, with a search for lower electronic states, 14 runs (109 to 125 atoms): 48 to 104 s each on 16 vCPUs (AMD EPYC).", "r²SCAN+rVV10 relaxation of a molecule in the DFT code, with the learned potential PET-MAD choosing the steps, 2 runs (3 to 16 atoms): 32 to 34 s each on 8 vCPUs (AMD EPYC).", "r²SCAN+rVV10 single point of a molecule in the DFT code, with a search for lower electronic states, 2 runs (3 to 16 atoms): 26 to 31 s each on 8 vCPUs (AMD EPYC).", "search for the step's paths with the learned potential PET-MAD and D3(BJ), 2 runs (125 atoms): 5,360 to 6,852 s each on 16 vCPUs (AMD EPYC).", "first guesses at the step's saddles with the learned potential PET-MAD and D3(BJ), 2 runs (125 atoms): 505 to 773 s each on 16 vCPUs (AMD EPYC).", "searches for saddles and their ends with a learned potential, and not DFT, 6 runs (125 atoms): 13 to 278 s each on one shared H100.", "turning groups about their bonds, with no energies, 2 runs: 3 s each on 4 vCPUs (Intel Xeon).", "checks of the proposed structures with the learned potential PET-MAD and D3(BJ), 2 runs (125 atoms): 411 to 1,108 s each on 8 vCPUs (Intel Xeon).", "r²SCAN+rVV10 search for saddles and their ends in the DFT code, with the learned potential PET-MAD choosing the steps, 3 runs (125 atoms): 1,348 to 2,197 s each on 16 vCPUs (AMD EPYC, Intel Xeon).", "rev-vdW-DF2 single point of a molecule in the DFT code, with a search for lower electronic states, 2 runs (3 to 16 atoms): 15 to 31 s each on 8 vCPUs (AMD EPYC, Intel Xeon).", "optB88-vdW single point of a molecule in the DFT code, with a search for lower electronic states, 2 runs (3 to 16 atoms): 17 to 25 s each on 8 vCPUs (AMD EPYC).", "HSE06-D3(BJ) single point of a molecule in the DFT code, with a search for lower electronic states, 2 runs (3 to 16 atoms): 14 to 38 s each on 8 vCPUs (AMD EPYC, Intel Xeon).", "ωB97M-V single point of a molecule in the DFT code, with a search for lower electronic states, 2 runs (3 to 16 atoms): 53 to 55 s each on 8 vCPUs (AMD EPYC).", "rev-vdW-DF2 single point, with a search for lower electronic states, 2 runs (109 to 125 atoms): 34 to 63 s each on 16 vCPUs (AMD EPYC).", "optB88-vdW single point, with a search for lower electronic states, 2 runs (109 to 125 atoms): 43 to 65 s each on 16 vCPUs (AMD EPYC).", "HSE06-D3(BJ) single point, with a search for lower electronic states, 2 runs (109 to 125 atoms): 16 to 18 s each on one H200.", "ωB97M-V single point, with a search for lower electronic states, 2 runs (109 to 125 atoms): 31 to 32 s each on one H200.", "rev-vdW-DF2 single points on 3 structures in the DFT code, with a search for lower electronic states (125 atoms): 199 s on 16 vCPUs (AMD EPYC).", "optB88-vdW single points on 3 structures in the DFT code, with a search for lower electronic states (125 atoms): 234 s on 16 vCPUs (AMD EPYC).", "HSE06-D3(BJ) single points on 3 structures in the DFT code, with a search for lower electronic states (125 atoms): 55 s on one H200.", "ωB97M-V single points on 3 structures in the DFT code, with a search for lower electronic states (125 atoms): 77 s on one H200.", "rev-vdW-DF2 single points on 4 structures in the DFT code, with a search for lower electronic states (125 atoms): 264 s on 16 vCPUs (AMD EPYC).", "optB88-vdW single points on 4 structures in the DFT code, with a search for lower electronic states (125 atoms): 257 s on 16 vCPUs (AMD EPYC).", "HSE06-D3(BJ) single points on 4 structures in the DFT code, with a search for lower electronic states (125 atoms): 73 s on one H200.", "ωB97M-V single points on 4 structures in the DFT code, with a search for lower electronic states (125 atoms): 121 s on one H200.", "r²SCAN+rVV10 force constants by finite differences in the DFT code, 13 runs (109 to 125 atoms): 55 to 1,093 s each on 16 vCPUs (AMD EPYC, Intel Xeon).", "r²SCAN+rVV10 force constants by finite differences in the DFT code, 2 runs (3 to 16 atoms): 194 to 757 s each on 8 vCPUs (Intel Xeon)."]}